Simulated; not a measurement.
{"material": "Pd(001) on HfO₂(−111) (baddeleyite structure)", "family": "metal films on oxides and halides", "design": {"metal": "Pd(001)", "substrate": "HfO2(-111)"}, "interface": "Pd(001) on HfO₂(−111) (baddeleyite structure)", "metal_structure": "fcc", "model": "A clean film on a clean face, at 0 K. It is strained to a common cell with at least six of its atoms to a layer, and never to a smaller one or a multiple of that, even where the two lattices match, so it usually meets the face at many different sites. The work of adhesion is the work to part them, or twice the metal's surface energy if that is less. The contact angle follows from it by the Young–Dupré equation.", "method": "r²SCAN+rVV10 with PAW at 450 eV, in the DFT code. The learned potential PET-MAD searched for the face's reconstruction and the film's placing, and DFT relaxed the lowest that it found, with the ceramic's lower half held and the film's outer layers rigid. There is no dipole correction. Each material's crystal and surface energy, and an insulator's band edges, were calculated once beforehand, and aren't among this design's timed runs.", "check_against_measurements": {"summary": "The work of adhesion was compared with published wetting, mostly read at second hand (Harding 1970, Ogino 1973, Li 1992, Gladkikh 2015, and others). Nearly all is of liquid drops, whose works were divided by 0.78, the median ratio of the liquids' measured tensions to the calculated surface energies. On 46 pairs, changes were 0.73 J/m² off, against 0.84 for predicting none, but changes of substrate alone were no better than predicting none, and Fe, Co and Ni on silica came out about 1 J/m² too low. So the least change is supported only for a change of metal. A single contact angle, fitted to all pairs, does better, at 0.60. Pairs that reacted in the laboratory were left out, though some are allowed here, such as Ti on MgO. The angle was not scored, and the height and the barrier are unchecked. Three pairs that were found later, on Y₂O₃ and BaTiO₃, were missed by 0.4 to 0.6 J/m², and leave those figures nearly as they are. Only 16 of the listed crystals were compared, so the rest are unchecked, as are films of Sb, Bi and compounds.", "properties": {"work of adhesion": {"bar": "missed, with an error in a change of 0.73 J/m² where at most 0.45 was allowed, and 73% of signs right where 80% were needed", "least_change_taken_as_resolved": "0.8 J/m²"}}, "failed": {"a work of adhesion's change between two substrates": "an error in a change of 0.68 J/m², against a bar of 0.45 and 0.60 for predicting no change"}}, "work_of_adhesion_J_per_m2": 1.36, "work_to_part_J_per_m2": 1.36, "work_to_part_before_sides_relax_J_per_m2": 1.66, "work_to_part_by_PET_MAD_J_per_m2": 0.82, "given_back_as_sides_relax_J_per_m2": {"film": 0.04, "ceramic": 0.25}, "contact_angle_degrees": 110, "metal_surface_energy_J_per_m2": 2.1, "ceramic_surface_energy_mean_of_both_faces_J_per_m2": 1.49, "first_layer_above_highest_ceramic_atom_angstrom": 1.62, "first_layer_to_nearest_ceramic_atom": {"Pd–O": {"least_angstrom": 2.06, "mean_angstrom": 2.54, "film_atoms": 18, "film_atoms_near_the_least": 10, "near_means_within_angstrom": 0.35}, "Pd–Hf": {"least_angstrom": 2.78, "mean_angstrom": 3.08, "film_atoms": 18, "film_atoms_near_the_least": 12, "near_means_within_angstrom": 0.35}}, "in_the_top_angstrom_of_a_cell_of_the_bare_face": "4 O and 1 Hf", "area_angstrom2": 131.0, "film_principal_strains": [0.0134, -0.0519], "angle_as_laid_between_film_shortest_in_plane_bond_and_face_shortest_repeat_degrees": 15.4, "k_mesh": [4, 2, 1], "electron_barrier_with_HSE06_edges_eV": 2.6, "ceramic_HSE06_gap_on_its_mesh_eV": 5.71, "barrier_range_over_the_middle_atoms_eV": 0.85, "barrier_definition": "The bulk's HSE06 conduction edge, lined up on the electrostatic potential at the slab's middle atoms, less the slab's r²SCAN+rVV10 Fermi level. The range is the span of those atoms' line-ups. That span is between single sites of a thin, relaxed slab, and isn't the mean's error. In 173 test designs the innermost atoms alone moved the mean by at most about 0.25 eV.", "bulk_HSE06_and_r2SCAN_edges_seconds_on_16_CPUs": 60, "crystals": ["HfO₂ is indexed in P21/c, with a = 5.092 Å, b = 5.184 Å, c = 5.259 Å, β = 99.3°, as DFT relaxed it."], "structure_relaxed_by_PET_MAD": {"cell_angstrom": [[-3.48, 6.513, 0.0], [-16.626, -6.513, 0.0], [0.0, 0.0, 27.437]], "elements": ["O", "O", "O", "O", "O", "O", "O", "O", "O", "Hf", "Hf", "Hf", "O", "O", "O", "Hf", "Hf", "Hf", "Hf", "Hf", "Hf", "O", "O", "O", "Hf", "Hf", "Hf", "O", "O", "O", "O", "O", "O", "O", "O", "O", "O", "O", "O", "O", "O", "O", "O", "O", "O", "Hf", "Hf", "Hf", "O", "O", "O", "Hf", "Hf", "Hf", "Hf", "Hf", "Hf", "O", "O", "O", "Hf", "Hf", "Hf", "O", "O", "O", "O", "O", "O", "O", "O", "O", "O", "O", "O", "O", "O", "O", "O", "O", "O", "Hf", "Hf", "Hf", "O", "O", "O", "Hf", "Hf", "Hf", "Hf", "Hf", "Hf", "O", "O", "O", "Hf", "Hf", "Hf", "O", "O", "O", "O", "O", "O", "O", "O", "O", "Pd", "Pd", "Pd", "Pd", "Pd", "Pd", "Pd", "Pd", "Pd", "Pd", "Pd", "Pd", "Pd", "Pd", "Pd", "Pd", "Pd", "Pd", "Pd", "Pd", "Pd", "Pd", "Pd", "Pd", "Pd", "Pd", "Pd", "Pd", "Pd", "Pd", "Pd", "Pd", "Pd", "Pd", "Pd", "Pd", "Pd", "Pd", "Pd", "Pd", "Pd", "Pd", "Pd", "Pd", "Pd", "Pd", "Pd", "Pd", "Pd", "Pd", "Pd", "Pd", "Pd", "Pd", "Pd", "Pd", "Pd", "Pd", "Pd", "Pd", "Pd", "Pd", "Pd", "Pd", "Pd", "Pd", "Pd", "Pd", "Pd", "Pd", "Pd", "Pd"], "positions_angstrom": [[-11.702, 1.59, 5.5], [-4.999, 1.59, 5.5], [-14.924, -4.924, 5.5], [-8.753, 2.442, 5.941], [-2.051, 2.442, 5.941], [-11.975, -4.071, 5.941], [-6.738, -0.733, 6.031], [-3.516, 5.781, 6.031], [-13.44, -0.733, 6.031], [-6.756, 1.502, 6.378], [-16.68, -5.011, 6.378], [-13.458, 1.502, 6.378], [-6.609, 3.618, 6.38], [-16.533, -2.896, 6.38], [-9.831, -2.896, 6.38], [-8.599, 4.388, 6.647], [-18.523, -2.125, 6.647], [-11.821, -2.125, 6.647], [-5.298, 5.097, 6.925], [-15.222, -1.416, 6.925], [-8.52, -1.416, 6.925], [-3.756, -0.54, 6.684], [-17.16, -0.54, 6.684], [-10.458, -0.54, 6.684], [-10.348, 1.513, 6.936], [-3.646, 1.513, 6.936], [-13.57, -5.0, 6.936], [-10.55, 3.661, 7.434], [-3.848, 3.661, 7.434], [-13.772, -2.853, 7.434], [-8.352, 0.548, 7.64], [-1.65, 0.548, 7.64], [-15.055, 0.548, 7.64], [-12.287, 1.445, 7.983], [-5.585, 1.445, 7.983], [-15.509, -5.068, 7.983], [-8.364, 4.091, 8.615], [-18.288, -2.422, 8.615], [-11.586, -2.422, 8.615], [-5.583, 4.788, 8.985], [-15.507, -1.725, 8.985], [-8.805, -1.725, 8.985], [-10.072, 1.727, 9.221], [-3.37, 1.727, 9.221], [-13.294, -4.787, 9.221], [-6.836, -2.6, 9.527], [-3.614, 3.913, 9.527], [-13.538, -2.6, 9.527], [-6.632, -0.571, 9.63], [-3.41, 5.942, 9.63], [-13.334, -0.571, 9.63], [-8.576, 0.314, 9.787], [-1.874, 0.314, 9.787], [-15.278, 0.314, 9.787], [-12.046, 0.984, 9.957], [-5.344, 0.984, 9.957], [-15.268, -5.53, 9.957], [-7.277, 1.885, 10.096], [-17.215, -4.635, 10.108], [-13.975, 1.88, 10.096], [-7.094, 3.901, 10.244], [-17.018, -2.614, 10.232], [-10.32, -2.617, 10.235], [-3.836, -0.426, 10.546], [-17.228, -0.429, 10.536], [-10.533, -0.433, 10.54], [-11.81, 3.01, 10.798], [-5.112, 3.03, 10.809], [-15.034, -3.503, 10.774], [-9.019, 3.74, 11.137], [-2.328, 3.771, 11.137], [-12.239, -2.791, 11.13], [-1.649, -0.135, 11.802], [-15.05, -0.044, 11.805], [-8.36, -0.06, 11.796], [-12.262, 0.731, 12.139], [-5.583, 0.757, 12.13], [-15.482, -5.757, 12.113], [-6.848, 4.168, 12.373], [-16.748, -2.348, 12.331], [-10.072, -2.372, 12.35], [-3.607, -0.155, 12.698], [-17.006, -0.188, 12.697], [-10.308, -0.181, 12.706], [-10.155, 1.848, 13.02], [-3.447, 1.867, 12.918], [-13.375, -4.683, 13.045], [-12.084, 2.726, 12.903], [-5.392, 2.737, 12.924], [-15.317, -3.785, 12.896], [-8.813, 3.432, 13.144], [-2.071, 3.41, 13.126], [-12.031, -3.114, 13.133], [-7.302, -2.253, 13.25], [-4.101, 4.238, 13.474], [-13.98, -2.263, 13.214], [-3.854, 6.348, 13.385], [-13.808, -0.212, 13.391], [-7.116, -0.189, 13.386], [-7.275, 1.998, 13.67], [-17.196, -4.523, 13.569], [-13.941, 1.981, 13.701], [-5.155, -1.086, 13.782], [-18.557, -1.112, 13.706], [-11.838, -1.125, 13.81], [-2.296, -0.223, 14.297], [-15.691, -0.39, 14.288], [-9.008, -0.356, 14.249], [-16.871, 7.99, 15.797], [-15.148, 4.772, 15.881], [-16.051, 2.279, 15.956], [-17.828, 5.415, 16.006], [-18.643, 2.863, 15.908], [-19.67, 0.412, 15.985], [-20.498, 6.298, 15.985], [-21.185, 3.669, 15.943], [-22.33, 1.232, 15.938], [-22.908, -1.5, 15.939], [-23.815, 4.234, 15.834], [-24.949, 1.853, 15.829], [-25.541, -0.726, 15.9], [-26.595, -3.212, 15.931], [-27.508, 2.6, 15.776], [-28.184, 0.012, 16.064], [-12.541, 3.996, 15.929], [-14.253, 7.314, 15.975], [-11.72, 2.395, 17.955], [-13.43, 5.652, 17.99], [-14.319, 3.144, 17.93], [-16.069, 6.409, 17.933], [-16.921, 3.859, 17.968], [-17.823, 1.316, 18.0], [-18.668, 7.121, 17.97], [-19.551, 4.56, 17.991], [-20.456, 2.033, 17.974], [-21.317, -0.526, 17.968], [-22.176, 5.276, 17.933], [-23.07, 2.753, 17.954], [-23.945, 0.217, 17.965], [-24.75, -2.352, 17.923], [-25.667, 3.443, 17.95], [-26.552, 0.926, 17.935], [-27.384, -1.621, 18.006], [-29.178, 1.694, 17.979], [-16.923, 8.0, 19.991], [-15.183, 4.743, 19.991], [-16.064, 2.21, 19.991], [-17.804, 5.467, 19.991], [-18.684, 2.934, 19.991], [-19.565, 0.401, 19.991], [-20.424, 6.191, 19.991], [-21.305, 3.658, 19.991], [-22.186, 1.125, 19.991], [-23.066, -1.408, 19.991], [-23.926, 4.382, 19.991], [-24.806, 1.849, 19.991], [-25.687, -0.684, 19.991], [-26.568, -3.217, 19.991], [-27.427, 2.572, 19.991], [-28.308, 0.039, 19.991], [-12.562, 4.02, 19.991], [-14.302, 7.276, 19.991], [-11.692, 2.391, 21.937], [-13.432, 5.648, 21.937], [-14.313, 3.115, 21.937], [-16.053, 6.372, 21.937], [-16.934, 3.839, 21.937], [-17.814, 1.306, 21.937], [-18.674, 7.095, 21.937], [-19.554, 4.562, 21.937], [-20.435, 2.03, 21.937], [-21.316, -0.503, 21.937], [-22.175, 5.286, 21.937], [-23.056, 2.753, 21.937], [-23.936, 0.22, 21.937], [-24.817, -2.313, 21.937], [-25.676, 3.477, 21.937], [-26.557, 0.944, 21.937], [-27.438, -1.589, 21.937], [-29.178, 1.668, 21.937]]}, "structure_relaxed_by_DFT": {"cell_angstrom": [[-3.48, 6.513, 0.0], [-16.626, -6.513, 0.0], [0.0, 0.0, 27.437]], "elements": ["O", "O", "O", "O", "O", "O", "O", "O", "O", "Hf", "Hf", "Hf", "O", "O", "O", "Hf", "Hf", "Hf", "Hf", "Hf", "Hf", "O", "O", "O", "Hf", "Hf", "Hf", "O", "O", "O", "O", "O", "O", "O", "O", "O", "O", "O", "O", "O", "O", "O", "O", "O", "O", "Hf", "Hf", "Hf", "O", "O", "O", "Hf", "Hf", "Hf", "Hf", "Hf", "Hf", "O", "O", "O", "Hf", "Hf", "Hf", "O", "O", "O", "O", "O", "O", "O", "O", "O", "O", "O", "O", "O", "O", "O", "O", "O", "O", "Hf", "Hf", "Hf", "O", "O", "O", "Hf", "Hf", "Hf", "Hf", "Hf", "Hf", "O", "O", "O", "Hf", "Hf", "Hf", "O", "O", "O", "O", "O", "O", "O", "O", "O", "Pd", "Pd", "Pd", "Pd", "Pd", "Pd", "Pd", "Pd", "Pd", "Pd", "Pd", "Pd", "Pd", "Pd", "Pd", "Pd", "Pd", "Pd", "Pd", "Pd", "Pd", "Pd", "Pd", "Pd", "Pd", "Pd", "Pd", "Pd", "Pd", "Pd", "Pd", "Pd", "Pd", "Pd", "Pd", "Pd", "Pd", "Pd", "Pd", "Pd", "Pd", "Pd", "Pd", "Pd", "Pd", "Pd", "Pd", "Pd", "Pd", "Pd", "Pd", "Pd", "Pd", "Pd", "Pd", "Pd", "Pd", "Pd", "Pd", "Pd", "Pd", "Pd", "Pd", "Pd", "Pd", "Pd", "Pd", "Pd", "Pd", "Pd", "Pd", "Pd"], "positions_angstrom": [[-11.702, 1.59, 5.5], [-4.999, 1.59, 5.5], [-14.924, -4.924, 5.5], [-8.753, 2.442, 5.941], [-2.051, 2.442, 5.941], [-11.975, -4.071, 5.941], [-6.738, -0.733, 6.031], [-3.516, 5.781, 6.031], [-13.44, -0.733, 6.031], [-6.756, 1.502, 6.378], [-16.68, -5.011, 6.378], [-13.458, 1.502, 6.378], [-6.609, 3.618, 6.38], [-16.533, -2.896, 6.38], [-9.831, -2.896, 6.38], [-8.599, 4.388, 6.647], [-18.523, -2.125, 6.647], [-11.821, -2.125, 6.647], [-5.298, 5.097, 6.925], [-15.222, -1.416, 6.925], [-8.52, -1.416, 6.925], [-3.756, -0.54, 6.684], [-17.16, -0.54, 6.684], [-10.458, -0.54, 6.684], [-10.348, 1.513, 6.936], [-3.646, 1.513, 6.936], [-13.57, -5.0, 6.936], [-10.55, 3.661, 7.434], [-3.848, 3.661, 7.434], [-13.772, -2.853, 7.434], [-8.352, 0.548, 7.64], [-1.65, 0.548, 7.64], [-15.055, 0.548, 7.64], [-12.287, 1.445, 7.983], [-5.585, 1.445, 7.983], [-15.509, -5.068, 7.983], [-8.364, 4.091, 8.615], [-18.288, -2.422, 8.615], [-11.586, -2.422, 8.615], [-5.583, 4.788, 8.985], [-15.507, -1.725, 8.985], [-8.805, -1.725, 8.985], [-10.072, 1.727, 9.221], [-3.37, 1.727, 9.221], [-13.294, -4.787, 9.221], [-6.836, -2.6, 9.527], [-3.614, 3.913, 9.527], [-13.538, -2.6, 9.527], [-6.632, -0.571, 9.63], [-3.41, 5.942, 9.63], [-13.334, -0.571, 9.63], [-8.576, 0.314, 9.787], [-1.874, 0.314, 9.787], [-15.278, 0.314, 9.787], [-12.046, 0.984, 9.957], [-5.344, 0.984, 9.957], [-15.268, -5.53, 9.957], [-7.283, 1.883, 10.093], [-17.221, -4.637, 10.104], [-13.981, 1.879, 10.09], [-7.094, 3.897, 10.244], [-17.018, -2.618, 10.235], [-10.32, -2.622, 10.235], [-3.842, -0.432, 10.531], [-17.237, -0.435, 10.52], [-10.54, -0.437, 10.524], [-11.814, 3.011, 10.788], [-5.116, 3.022, 10.793], [-15.038, -3.503, 10.762], [-9.022, 3.742, 11.128], [-2.331, 3.772, 11.128], [-12.24, -2.782, 11.12], [-1.648, -0.184, 11.774], [-15.054, -0.076, 11.774], [-8.361, -0.095, 11.771], [-12.271, 0.73, 12.118], [-5.592, 0.736, 12.117], [-15.484, -5.762, 12.099], [-6.849, 4.142, 12.364], [-16.751, -2.363, 12.326], [-10.075, -2.386, 12.342], [-3.609, -0.177, 12.685], [-17.009, -0.199, 12.682], [-10.314, -0.194, 12.686], [-10.156, 1.83, 12.98], [-3.446, 1.849, 12.853], [-13.371, -4.689, 12.992], [-12.091, 2.717, 12.906], [-5.395, 2.714, 12.922], [-15.322, -3.797, 12.907], [-8.812, 3.407, 13.137], [-2.078, 3.388, 13.118], [-12.036, -3.122, 13.127], [-7.303, -2.274, 13.238], [-4.11, 4.211, 13.466], [-13.988, -2.272, 13.193], [-3.854, 6.332, 13.368], [-13.808, -0.222, 13.364], [-7.114, -0.213, 13.364], [-7.285, 1.968, 13.638], [-17.225, -4.555, 13.513], [-13.965, 1.961, 13.652], [-5.154, -1.112, 13.759], [-18.568, -1.126, 13.67], [-11.85, -1.12, 13.779], [-2.298, -0.24, 14.257], [-15.689, -0.389, 14.242], [-9.014, -0.394, 14.207], [-16.91, 8.018, 15.748], [-15.131, 4.715, 15.843], [-16.114, 2.243, 15.902], [-17.806, 5.42, 15.969], [-18.685, 2.912, 15.833], [-19.608, 0.443, 15.935], [-20.492, 6.237, 15.939], [-21.256, 3.661, 15.901], [-22.258, 1.201, 15.899], [-23.035, -1.453, 15.922], [-23.894, 4.334, 15.807], [-24.854, 1.863, 15.782], [-25.668, -0.653, 15.865], [-26.538, -3.23, 15.889], [-27.427, 2.58, 15.748], [-28.266, 0.058, 16.031], [-12.497, 3.996, 15.846], [-14.311, 7.32, 15.921], [-11.723, 2.4, 17.894], [-13.442, 5.644, 17.922], [-14.314, 3.134, 17.863], [-16.067, 6.406, 17.869], [-16.913, 3.853, 17.915], [-17.826, 1.322, 17.933], [-18.669, 7.121, 17.911], [-19.551, 4.555, 17.93], [-20.457, 2.033, 17.92], [-21.31, -0.528, 17.899], [-22.174, 5.283, 17.888], [-23.066, 2.758, 17.891], [-23.945, 0.234, 17.913], [-24.757, -2.33, 17.86], [-25.664, 3.447, 17.893], [-26.557, 0.932, 17.876], [-27.395, -1.614, 17.938], [-29.185, 1.699, 17.936], [-16.92, 8.001, 19.914], [-15.18, 4.745, 19.914], [-16.061, 2.212, 19.914], [-17.801, 5.468, 19.914], [-18.682, 2.935, 19.914], [-19.562, 0.402, 19.914], [-20.422, 6.192, 19.914], [-21.302, 3.659, 19.914], [-22.183, 1.126, 19.914], [-23.064, -1.407, 19.914], [-23.923, 4.383, 19.914], [-24.804, 1.85, 19.914], [-25.684, -0.683, 19.914], [-26.565, -3.216, 19.914], [-27.424, 2.574, 19.914], [-28.305, 0.041, 19.914], [-12.56, 4.021, 19.914], [-14.3, 7.278, 19.914], [-11.69, 2.393, 21.86], [-13.43, 5.649, 21.86], [-14.31, 3.116, 21.86], [-16.05, 6.373, 21.86], [-16.931, 3.84, 21.86], [-17.812, 1.307, 21.86], [-18.671, 7.097, 21.86], [-19.552, 4.564, 21.86], [-20.432, 2.031, 21.86], [-21.313, -0.502, 21.86], [-22.172, 5.287, 21.86], [-23.053, 2.754, 21.86], [-23.934, 0.222, 21.86], [-24.814, -2.311, 21.86], [-25.674, 3.478, 21.86], [-26.554, 0.945, 21.86], [-27.435, -1.588, 21.86], [-29.175, 1.669, 21.86]]}, "run_times": ["search of a film's placings with PET-MAD (180 atoms): 175 s on 16 vCPUs (AMD EPYC).", "r²SCAN+rVV10 relaxation of a slab, 5 runs (72 to 180 atoms): 87 to 1,040 s each on 16 vCPUs (AMD EPYC, Intel Xeon).", "r²SCAN+rVV10 levels of a slab (180 atoms): 364 s on 16 vCPUs (AMD EPYC)."]}